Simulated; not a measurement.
{"formula": "CaMgZn17", "space_group": "R3m", "property": "Bader charges", "method": {"name": "r²SCAN, with Bader's analysis of the density", "program": "our DFT code", "known_error": "In our tests on over 100 crystals, our DFT code's and VASP's mean charges of an element differed by 0.01 e in the median, and by about 0.3 e at most, in perchlorates, where our DFT code's match a calculation with all the electrons."}, "notes": ["Sites are numbered by element in the order of the structure's list, and are given only where an element's atoms differ by 0.05 e or more.", "A Bader charge is not an oxidation state: in a salt it's usually smaller, and in an alloy it also counts how the atoms share the space.", "Our own script averages the atoms' charges, and gives any maximum of the density on a bond between two like atoms of a non-metal or metalloid to those atoms.", "Electrons between the atoms, as in an electride, count as an atom's unless the density has a maximum there."], "values": {"mean_charges_e": {"Ca": 1.34, "Mg": 1.59, "Zn": -0.17}, "charges_of_unlike_sites_e": {"Zn1": -0.1, "Zn2": -0.07, "Zn3": -0.2, "Zn4": -0.14, "Zn5": -0.25, "Zn6": -0.17}, "mean_basin_volumes_Å3": {"Ca": 13.7, "Mg": 7.4, "Zn": 16.1}}, "structure": {"cell": {"a": 8.875, "c": 12.956}, "sites": [["Ca", "3a", 0, 0, 0], ["Mg", "3a", 0, 0, 0.3095], ["Zn", "3a", 0, 0, 0.5544], ["Zn", "3a", 0, 0, 0.7576], ["Zn", "9b", 0.1657, 0.8343, 0.1463], ["Zn", "9b", 0.1703, 0.8297, 0.4972], ["Zn", "9b", 0.1719, 0.8281, 0.8401], ["Zn", "18c", 0.0347, 0.3641, 0.3278]], "relaxed_in": "r²SCAN", "starting_structure": "a calculated one from the Alexandria database"}, "ground_state": {"method": "r²SCAN", "program": "our DFT code", "energy_above_hull_meV_per_atom": 57, "magnetic_order": "none"}, "run_times": {"this_property": ["Our DFT code, r²SCAN single point with Bader charges (19 atoms, 400 k-points): 39 s on 16 vCPUs (AMD EPYC)."]}}